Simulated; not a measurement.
{"formula": "HfO2", "crystal": "monoclinic HfO2", "space_group": "P2_1/c", "property": "how much a point defect lowers the lattice thermal conductivity", "of": {"defect": "P on Hf's site", "site": "4e (0.2237, 0.0417, 0.2922)", "charge": -1, "unpaired_electrons": 0, "guest's_distance_from_that_site_in_r²SCAN_Å": 0.59, "masses_amu": {"P": 31.0, "Hf": 178.5}, "1e20_per_cm3_as_percent_of_the_atoms": 0.11}, "series": ["Defects on Hf's site in monoclinic HfO2, at a charge of −1, as scatterers of heat", "P on Hf's site in monoclinic HfO2, at each charge, as a scatterer of heat", "P on Hf's site in different crystals, at a charge of −1, as a scatterer of heat"], "method": {"programs": "VASP 6.6.1 for the forces, phono3py 4.13 for three-phonon scattering and the Boltzmann equation, FourPhonon 1.3 for four-phonon scattering, and our own scripts for the sum over the three lowest branches, isotope scattering (by Tamura's formula), relaxations, force constants and T-matrix", "steps": ["The defect's spin and starting structure were taken from a separate search of ours in VASP, among several structures. By that search's energies in r²SCAN, set against HSE06's band edges, this is its stable charge for Fermi levels from 3.04 to 5.22 eV above the valence-band top, in a gap of 5.68 eV.", "It was relaxed in r²SCAN in supercells of 72 and 144 sites, and from r²SCAN's structure in HSE06 and in PBEsol in 72, each at that method's own lattice constants, in a uniform background charge. Its distances and stretching constants are given for the large supercell in r²SCAN, and for the small one in the other two.", "In each of those, force constants were calculated for the guest and its first neighbours, and for any far-moved or spin-bearing atoms and their neighbours, by moves of ±0.02 Å, with symmetry used for equivalent atoms. In r²SCAN's small supercell that was done for the nearest 14 atoms, out to about the second neighbours, and every method takes the outer ones' part from there. HSE06 and PBEsol take the change from the small supercell to the large one from r²SCAN. Further out, to about 9 Å, the change in the force constants comes from the defect's strain and the pure crystal's third-order constants.", "Each phonon's rate of scattering is the T-matrix's, which holds to all orders for one defect in an endless crystal (after Mingo and others, 2010). It's averaged over the defect's orientations, multiplied by the concentration, and added to the phonon's other rates. A rate that is given for a frequency is a weighted mean over the phonons within about 12% of it, each scaled to it as the fourth power (or within about 20% and as the square, for the pure crystal's). So near a sharp resonance it can be far from the rate at that very frequency. Mass and bonds interfere, so their separate parts don't add up to the whole. A resonance here is a frequency at which one scattering channel's phase shift rises through an odd multiple of π/2, where that channel scatters as strongly as it can. It may be sharp or very broad, and is counted only if the shift goes on by at least 0.1π before it falls back. The shifts are found with the crystal's spectrum smoothed over about 0.2% of its highest frequency, so a resonance that needs a sharper feature of that spectrum, such as a flat band's edge, isn't counted. In 200 tests on coarser grids of frequencies and wavevectors, 96% gave the same result within 3%. In the others the lowest resonance moved by up to 60%, or was found on only one grid.", "The pure crystal was relaxed in each method, at 0 K and with no thermal expansion. HSE06's was relaxed in r²SCAN with the hybrid's change in the forces and stress added, as found in a supercell of 72 atoms.", "Its harmonic force constants come from moving each atom by ±0.02 Å, in r²SCAN in a supercell of 144 atoms. HSE06's and PBEsol's are those, plus the method's own difference from r²SCAN in 72 atoms. Each supercell has one k-point, away from Γ, and a cutoff of 420 eV. The dipoles' long-range part has VASP's Born charges in PBEsol, and the electronic permittivity in r²SCAN from our DFT code. It's multiplied by 1.03 in HSE06 and 0.92 in PBEsol, as fitted to their distant force constants.", "Its third- and fourth-order constants were fitted to the forces in small, randomly shaken supercells, in r²SCAN and in PBEsol. HSE06 has no fit of its own. It takes r²SCAN's, with the third order multiplied by 1.02, the ratio of the two methods' cubic forces in one shaken supercell.", "The conductivity is the lattice's alone, with three-phonon, four-phonon and natural isotope scattering, and is a mean over directions unless one is named. Relaxation times were summed over a mesh of 2,197 wavevectors, except in the three lowest branches, which our own script summed over 6,000 distinct ones that crowd towards Γ. There the three- and four-phonon rates are interpolated, with the three-phonon ones near Γ calculated on meshes two and four times as fine. For longer waves than were calculated, both are taken to fall as the square of the frequency. What the full solution of the Boltzmann equation adds to the relaxation times' result was taken from a mesh of 125 wavevectors, and the tunnelling between branches was added."], "known_error": "This method missed our pass mark against measurements at 300 K. For 11 impurities that give few free carriers, r²SCAN's added thermal resistivity is typically off by a factor of 1.6, either way, where the mark was 1.5. The worst three are off by 2.5 to 3, and the conductivity itself typically by 22%. Of 21 pairs of their samples that differ clearly, 15 are in the right order. A twelfth impurity gave no result. No oxide is in that check. It's much worse for dopants that give free carriers. For five in Si, 3C-SiC and GaN, the measured added resistivity is typically four times r²SCAN's, and can be far more, probably because the carriers' own scattering is left out. So these values aren't those of a crystal with that many free carriers. The change in the force constants is cut off beyond the nearest atoms, in every method alike. Against r²SCAN's own forces for a frozen sound wave, on ten dopants, that put the bonds' part of the scattering off by about 10% in the middle of the acoustic band, and by a typical factor of 1.5 (2.7 at worst) at the lowest frequencies tested, either way. Against published calculations of 12 defects, r²SCAN's added resistivity is within 40% for nine. For three shallow dopants it's about two to four times smaller than theirs, which we haven't explained."}, "results": {"r²SCAN": {"mean_conductivity_at_300_K_without_free_carriers_W_per_m_K": {"pure": 13.1, "1e17 per cm³": 13.1, "1e18 per cm³": 13.0, "1e19 per cm³": 12.8, "1e20 per cm³": 11.0, "1e21 per cm³": 6.17}, "defects_per_cm3_that_lower_it_by": {"a tenth": 5.5e+19, "half": 8.4e+20}, "with_1e20_defects_per_cm3": {"fall_at_300_K_percent": 16, "added_thermal_resistivity_at_300_K_m_K_per_kW": 15, "conductivity_at_300_K_with_part_of_the_scattering_W_per_m_K": {"the change of mass alone": 12.3, "the change of the bonds alone": 10.8}, "other_conductivities_W_per_m_K": {"along a, at 300 K": {"pure": 13.1, "with_defects": 11.0}, "along b, at 300 K": {"pure": 14.9, "with_defects": 12.5}, "across a and b, at 300 K": {"pure": 11.2, "with_defects": 9.49}, "at 200 K": {"pure": 21.7, "with_defects": 16.3}, "at 400 K": {"pure": 9.51, "with_defects": 8.42}, "at 600 K": {"pure": 6.32, "with_defects": 5.87}, "with boundaries that limit free paths to 20 nm, at 300 K": {"pure": 5.41, "with_defects": 4.67}, "with boundaries that limit free paths to 100 nm, at 300 K": {"pure": 8.42, "with_defects": 6.98}, "with boundaries that limit free paths to 1000 nm, at 300 K": {"pure": 11.4, "with_defects": 9.39}}, "below_which_half_of_the_heat_is_carried_by_relaxation_times_at_300_K": {"frequency_THz": {"pure": 2.3}, "free_path_nm": {"pure": 41}}, "mean_scattering_rates_of_phonons_at_300_K_per_ns": {"1.5 THz": {"by_the_defects": 3.3, "by_their_mass_alone": 0.7, "by_their_bonds_alone": 3.4, "in_the_pure_crystal": 40}, "2 THz": {"by_the_defects": 11, "by_their_mass_alone": 2.1, "by_their_bonds_alone": 15, "in_the_pure_crystal": 61}, "3 THz": {"by_the_defects": 48, "by_their_mass_alone": 12, "by_their_bonds_alone": 66, "in_the_pure_crystal": 120}, "4 THz": {"by_the_defects": 79, "by_their_mass_alone": 37, "by_their_bonds_alone": 71, "in_the_pure_crystal": 180}, "6 THz": {"by_the_defects": 91, "by_their_mass_alone": 51, "by_their_bonds_alone": 81, "in_the_pure_crystal": 330}, "8 THz": {"by_the_defects": 120, "by_their_mass_alone": 20, "by_their_bonds_alone": 100, "in_the_pure_crystal": 670}}}, "lowest_resonance": {"frequency_THz": 4.5}, "the_guest's_neighbours": [{"to": "1 O", "distance_Å": 1.64, "stretching_constant_eV_per_Å2": 15.4}, {"to": "1 O", "distance_Å": 1.66, "stretching_constant_eV_per_Å2": 13.5}, {"to": "1 O", "distance_Å": 1.69, "stretching_constant_eV_per_Å2": 11.6}, {"to": "1 O", "distance_Å": 2.72, "stretching_constant_eV_per_Å2": -0.3}, {"to": "1 O", "distance_Å": 2.76, "stretching_constant_eV_per_Å2": -0.2}, {"to": "1 O", "distance_Å": 2.77, "stretching_constant_eV_per_Å2": -0.4}, {"to": "1 O", "distance_Å": 2.81, "stretching_constant_eV_per_Å2": -0.3}], "Hf's_neighbours_in_the_pure_crystal": [{"to": "1 O", "distance_Å": 2.03, "stretching_constant_eV_per_Å2": 7.6}, {"to": "1 O", "distance_Å": 2.04, "stretching_constant_eV_per_Å2": 6.7}, {"to": "2 O", "distance_Å": 2.13, "stretching_constant_eV_per_Å2": 4.0}, {"to": "1 O", "distance_Å": 2.15, "stretching_constant_eV_per_Å2": 3.6}, {"to": "1 O", "distance_Å": 2.22, "stretching_constant_eV_per_Å2": 0.2}, {"to": "1 O", "distance_Å": 2.24, "stretching_constant_eV_per_Å2": 1.1}], "principal_stiffnesses_against_moving_that_atom_alone_eV_per_Å2": {"P": [22.4, 28.0, 31.0], "Hf in the pure crystal": [23.6, 24.7, 25.1]}}, "HSE06": {"mean_conductivity_at_300_K_without_free_carriers_W_per_m_K": {"pure": 13.0, "1e17 per cm³": 13.0, "1e18 per cm³": 13.0, "1e19 per cm³": 12.8, "1e20 per cm³": 11.0, "1e21 per cm³": 6.16}, "defects_per_cm3_that_lower_it_by": {"a tenth": 5.5e+19, "half": 8.4e+20}, "with_1e20_defects_per_cm3": {"fall_at_300_K_percent": 16, "added_thermal_resistivity_at_300_K_m_K_per_kW": 15, "conductivity_at_300_K_with_part_of_the_scattering_W_per_m_K": {"the change of mass alone": 12.3, "the change of the bonds alone": 10.8}, "other_conductivities_W_per_m_K": {"along a, at 300 K": {"pure": 13.2, "with_defects": 11.1}, "along b, at 300 K": {"pure": 14.6, "with_defects": 12.2}, "across a and b, at 300 K": {"pure": 11.4, "with_defects": 9.61}, "at 200 K": {"pure": 21.7, "with_defects": 16.3}, "at 400 K": {"pure": 9.49, "with_defects": 8.4}, "at 600 K": {"pure": 6.31, "with_defects": 5.87}, "with boundaries that limit free paths to 20 nm, at 300 K": {"pure": 5.4, "with_defects": 4.65}, "with boundaries that limit free paths to 100 nm, at 300 K": {"pure": 8.4, "with_defects": 6.96}, "with boundaries that limit free paths to 1000 nm, at 300 K": {"pure": 11.3, "with_defects": 9.36}}, "below_which_half_of_the_heat_is_carried_by_relaxation_times_at_300_K": {"frequency_THz": {"pure": 2.3}, "free_path_nm": {"pure": 41}}, "mean_scattering_rates_of_phonons_at_300_K_per_ns": {"1.5 THz": {"by_the_defects": 3.2, "by_their_mass_alone": 0.68, "by_their_bonds_alone": 3.3, "in_the_pure_crystal": 40}, "2 THz": {"by_the_defects": 11, "by_their_mass_alone": 2.1, "by_their_bonds_alone": 14, "in_the_pure_crystal": 61}, "3 THz": {"by_the_defects": 48, "by_their_mass_alone": 12, "by_their_bonds_alone": 66, "in_the_pure_crystal": 120}, "4 THz": {"by_the_defects": 79, "by_their_mass_alone": 37, "by_their_bonds_alone": 72, "in_the_pure_crystal": 190}, "6 THz": {"by_the_defects": 92, "by_their_mass_alone": 51, "by_their_bonds_alone": 84, "in_the_pure_crystal": 330}, "8 THz": {"by_the_defects": 120, "by_their_mass_alone": 21, "by_their_bonds_alone": 100, "in_the_pure_crystal": 670}}}, "lowest_resonance": {"frequency_THz": 4.5}, "the_guest's_neighbours": [{"to": "1 O", "distance_Å": 1.63, "stretching_constant_eV_per_Å2": 17.1}, {"to": "1 O", "distance_Å": 1.64, "stretching_constant_eV_per_Å2": 15.5}, {"to": "1 O", "distance_Å": 1.68, "stretching_constant_eV_per_Å2": 13.2}, {"to": "1 O", "distance_Å": 2.72, "stretching_constant_eV_per_Å2": -0.4}, {"to": "1 O", "distance_Å": 2.77, "stretching_constant_eV_per_Å2": -0.3}, {"to": "1 O", "distance_Å": 2.78, "stretching_constant_eV_per_Å2": -0.6}, {"to": "1 O", "distance_Å": 2.81, "stretching_constant_eV_per_Å2": -0.4}], "Hf's_neighbours_in_the_pure_crystal": [{"to": "1 O", "distance_Å": 2.03, "stretching_constant_eV_per_Å2": 7.2}, {"to": "1 O", "distance_Å": 2.04, "stretching_constant_eV_per_Å2": 6.5}, {"to": "2 O", "distance_Å": 2.12, "stretching_constant_eV_per_Å2": 4.0}, {"to": "1 O", "distance_Å": 2.15, "stretching_constant_eV_per_Å2": 3.6}, {"to": "1 O", "distance_Å": 2.22, "stretching_constant_eV_per_Å2": -0.2}, {"to": "1 O", "distance_Å": 2.23, "stretching_constant_eV_per_Å2": 1.0}], "principal_stiffnesses_against_moving_that_atom_alone_eV_per_Å2": {"P": [24.1, 29.7, 32.9], "Hf in the pure crystal": [24.0, 25.2, 25.5]}}, "PBEsol": {"mean_conductivity_at_300_K_without_free_carriers_W_per_m_K": {"pure": 13.2, "1e17 per cm³": 13.2, "1e18 per cm³": 13.2, "1e19 per cm³": 13.0, "1e20 per cm³": 11.2, "1e21 per cm³": 6.38}, "defects_per_cm3_that_lower_it_by": {"a tenth": 5.8e+19, "half": 9e+20}, "with_1e20_defects_per_cm3": {"fall_at_300_K_percent": 15, "added_thermal_resistivity_at_300_K_m_K_per_kW": 14, "conductivity_at_300_K_with_part_of_the_scattering_W_per_m_K": {"the change of mass alone": 12.4, "the change of the bonds alone": 11.0}, "other_conductivities_W_per_m_K": {"along a, at 300 K": {"pure": 13.0, "with_defects": 11.0}, "along b, at 300 K": {"pure": 15.4, "with_defects": 13.0}, "across a and b, at 300 K": {"pure": 11.3, "with_defects": 9.59}, "at 200 K": {"pure": 22.2, "with_defects": 16.9}, "at 400 K": {"pure": 9.56, "with_defects": 8.51}, "at 600 K": {"pure": 6.33, "with_defects": 5.9}, "with boundaries that limit free paths to 20 nm, at 300 K": {"pure": 5.37, "with_defects": 4.65}, "with boundaries that limit free paths to 100 nm, at 300 K": {"pure": 8.44, "with_defects": 7.05}, "with boundaries that limit free paths to 1000 nm, at 300 K": {"pure": 11.4, "with_defects": 9.52}}, "below_which_half_of_the_heat_is_carried_by_relaxation_times_at_300_K": {"frequency_THz": {"pure": 2.3}, "free_path_nm": {"pure": 42}}, "mean_scattering_rates_of_phonons_at_300_K_per_ns": {"1.5 THz": {"by_the_defects": 3.1, "by_their_mass_alone": 0.73, "by_their_bonds_alone": 3.2, "in_the_pure_crystal": 40}, "2 THz": {"by_the_defects": 11, "by_their_mass_alone": 2.2, "by_their_bonds_alone": 15, "in_the_pure_crystal": 60}, "3 THz": {"by_the_defects": 44, "by_their_mass_alone": 12, "by_their_bonds_alone": 64, "in_the_pure_crystal": 120}, "4 THz": {"by_the_defects": 75, "by_their_mass_alone": 37, "by_their_bonds_alone": 66, "in_the_pure_crystal": 180}, "6 THz": {"by_the_defects": 89, "by_their_mass_alone": 51, "by_their_bonds_alone": 76, "in_the_pure_crystal": 320}, "8 THz": {"by_the_defects": 120, "by_their_mass_alone": 21, "by_their_bonds_alone": 98, "in_the_pure_crystal": 670}}}, "lowest_resonance": {"frequency_THz": 4.4}, "the_guest's_neighbours": [{"to": "1 O", "distance_Å": 1.66, "stretching_constant_eV_per_Å2": 13.8}, {"to": "1 O", "distance_Å": 1.67, "stretching_constant_eV_per_Å2": 12.5}, {"to": "1 O", "distance_Å": 1.71, "stretching_constant_eV_per_Å2": 10.5}, {"to": "1 O", "distance_Å": 2.67, "stretching_constant_eV_per_Å2": -0.5}, {"to": "1 O", "distance_Å": 2.7, "stretching_constant_eV_per_Å2": -0.4}, {"to": "1 O", "distance_Å": 2.71, "stretching_constant_eV_per_Å2": -0.7}, {"to": "1 O", "distance_Å": 2.76, "stretching_constant_eV_per_Å2": -0.4}], "Hf's_neighbours_in_the_pure_crystal": [{"to": "1 O", "distance_Å": 2.03, "stretching_constant_eV_per_Å2": 7.2}, {"to": "1 O", "distance_Å": 2.04, "stretching_constant_eV_per_Å2": 6.7}, {"to": "2 O", "distance_Å": 2.13, "stretching_constant_eV_per_Å2": 4.1}, {"to": "1 O", "distance_Å": 2.15, "stretching_constant_eV_per_Å2": 3.5}, {"to": "1 O", "distance_Å": 2.22, "stretching_constant_eV_per_Å2": 0.3}, {"to": "1 O", "distance_Å": 2.22, "stretching_constant_eV_per_Å2": 1.7}], "principal_stiffnesses_against_moving_that_atom_alone_eV_per_Å2": {"P": [20.6, 25.1, 27.8], "Hf in the pure crystal": [23.0, 24.4, 24.5]}}}, "agreement": "At 300 K, 1e20 of these defects per cm³ lower the mean conductivity by 16% in r²SCAN, 16% in HSE06 and 15% in PBEsol. So the methods agree closely on the added resistivity, whose largest value is 1.07 times the smallest. Beside that of the Hf that it replaces, the guest's mean stiffness is 11% higher in r²SCAN, 16% higher in HSE06 and 2% higher in PBEsol. In every method the change of the bonds alone scatters more than that of mass. The lowest resonance is at 4.5 THz in r²SCAN, 4.5 THz in HSE06 and 4.4 THz in PBEsol.", "structure": {"host": {"cell_in_Å": {"r²SCAN": {"a": 5.09, "b": 5.158, "c": 5.266, "β": 99.473}, "HSE06": {"a": 5.091, "b": 5.147, "c": 5.263, "β": 99.523}, "PBEsol": {"a": 5.075, "b": 5.156, "c": 5.243, "β": 99.625}}, "sites_in_r²SCAN": [["Hf", "4e", 0.2237, 0.0417, 0.2922], ["O", "4e", 0.0523, 0.7422, 0.5209], ["O", "4e", 0.4295, 0.1655, 0.6568]], "starting_structure": "a measured one from the Crystallography Open Database"}, "the_guest's_place_in_r²SCAN_as_fractions_of_the_cell": [0.335, 0.074, 0.319], "nearby_atoms_in_r²SCAN_in_Å_from_the_guest_with_x_along_a_and_y_in_the_plane_of_a_and_b": [["P", 0.0, 0.0, 0.0], ["O", 0.67, 1.27, -0.8], ["O", 1.29, -1.03, 0.08], ["O", 0.28, 0.55, 1.57], ["O", -2.28, 1.09, 1.0], ["O", -1.28, -1.76, -1.71], ["O", -1.75, -1.83, 1.12], ["O", -1.78, 1.01, -1.92], ["Hf", 2.0, -0.6, 2.08], ["O", 3.01, 0.98, 0.85], ["Hf", -1.04, 2.0, 2.45], ["Hf", -0.16, 1.97, -2.75], ["Hf", 2.4, 2.45, -0.56], ["O", 0.74, -2.05, 2.69]]}, "notes": {"on all the methods": ["These values are for this defect alone, spread at random, with no clusters or precipitates. The higher concentrations may be far more than the crystal can dissolve.", "A charged defect comes with free carriers or with other defects that balance its charge, and their own scattering is left out, as is any heat that carriers conduct. For a shallow dopant, the free carriers can scatter more than the dopant does.", "The charge's pull on the ions is included only within the supercell. In 16 tests in r²SCAN, carrying it on to 11 Å by Coulomb's law typically raised the added resistivity by about 10% (from −4 to +21%), so it's probably a little low here, unless other charges screen that pull. The rates at the lowest frequencies typically rose by half, and at most nearly threefold, while some others fell. In 56 more tests it moved the lowest resonance by over 10% in about a tenth, and at most by a factor of two.", "In r²SCAN the guest has moved 0.6 Å off the site of the Hf that it replaces, so it isn't a plain substitution.", "Spin–orbit coupling is left out.", "In r²SCAN, the added resistivity at 1e20 per cm³ changes by 0.76% without the finest mesh of wavevectors, by relaxation times, and by 3.7% if the second neighbours' own force constants come from the strain alone.", "One of the pure crystal's shear moduli can be found from its long waves in two ways, which elasticity requires to agree. As speeds of sound, they differ by 9% in r²SCAN, probably from errors in the supercell's most distant force constants. ", "The fit of r²SCAN's third-order constants leaves 9.4% of the cubic forces unexplained, against 3 to 6% in most of our crystals, so the pure crystal's scattering is less sure.", "The pure crystal's own force constants and scattering rates were calculated once beforehand, in 731 core-hours, which the runs below leave out.", "VASP prints its BRMIX warning once in a charged cell's first, rough run, since that starts from neutral atoms' density. That one is harmless."]}, "run_times": ["r²SCAN relaxation in VASP (72 atoms): 1,127 s on 16 vCPUs (AMD EPYC).", "r²SCAN force constants in VASP, 3 runs (72 atoms): 2,008 to 2,420 s each on 16 vCPUs (AMD EPYC).", "the change in the force constants, and the supercell's stability, 4 runs: 1 to 2 s each on 4 vCPUs (AMD EPYC, Intel Xeon).", "r²SCAN relaxation in VASP (144 atoms): 1,289 s on 32 vCPUs (AMD EPYC).", "r²SCAN force constants in VASP, 4 runs (144 atoms): 1,247 to 2,720 s each on 32 vCPUs (AMD EPYC, Intel Xeon).", "the T-matrix, and the Boltzmann equation in phono3py, 3 runs: 115 to 235 s each on 16 vCPUs (AMD EPYC, Intel Xeon).", "the scattering's phase shifts, for any resonances, 3 runs: 64 to 81 s each on 16 vCPUs (Intel Xeon).", "HSE06 relaxation in VASP (72 atoms): 1,388 s on 16 vCPUs (AMD EPYC).", "HSE06 force constants in VASP, 8 runs (72 atoms): 1,767 to 2,531 s each on 16 vCPUs (AMD EPYC, Intel Xeon).", "PBEsol relaxation in VASP (72 atoms): 179 s on 16 vCPUs (AMD EPYC).", "PBEsol force constants in VASP (72 atoms): 1,403 s on 16 vCPUs (AMD EPYC)."]}